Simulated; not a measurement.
{"formula": "BaPaO3", "space_group": "Pm-3m", "property": "magnetic ground state among collinear orders", "method": {"name": "r²SCAN", "program": "dft", "known_error": "On compounds of Ce, Yb and the actinides in our tests, it told rightly whether a magnet has a net moment or is an antiferromagnet in 29 of 41, and gave moments to 30 of 43 that have no magnetic order."}, "notes": ["The moments are spins alone, and a site's is that within a sphere whose radius is about 0.4 of its atom's shortest bond.", "The values with spin–orbit coupling rest on a further run, with no atom moved and the spins started along c. All the others leave it out.", "A real form can lie above another if it is made at high pressure or temperature. DFT can also misrank two forms, as r²SCAN puts rutile above anatase, and hcp Co above bcc.", "Few compounds of Pa have been made, so a missing competing phase is likelier than usual.", "A partly filled 5f shell has several states in r²SCAN, and a calculation can end in one that is up to 0.1 eV per atom above the lowest, with another gap and another ranking of the magnetic orders.", "The moments on protactinium are the spins alone, without the orbital moment, which opposes the spin and is usually as large or larger. The real moments on protactinium, and their order, may be quite different, or they may vanish.", "r²SCAN puts the filled 5f levels of protactinium too high and the empty ones too low, so the real gap may be much wider than r²SCAN's, as it was by 1.5 to 2 eV in our tests of three dioxides.", "The ground state's two gaps alone don't show whether spin–orbit coupling has inverted the bands.", "With spin–orbit coupling a gap in r²SCAN is usually too narrow, unless the bands are inverted, so it needn't be nearer the real one than the gap without."], "caution": "Some of these results are doubtful; see the notes after them.", "structure": {"cell": {"a": 4.49}, "sites": [["Ba", "1a", 0, 0, 0], ["Pa", "1b", 0.5, 0.5, 0.5], ["O", "3c", 0, 0.5, 0.5]], "relaxed_in": "r²SCAN", "starting_structure": "a calculated one from the Materials Project"}, "values": {"magnetic_order": "antiferromagnetic", "kind_of_order_is_decided_in_this_method": true, "net_moment_μB_per_formula_unit": 0.0, "site_moments_μB": {"Pa": [0.73, -0.73]}, "with_spin_orbit": {"sizes_of_spin_moments_μB": {"Pa": 0.68}}, "without_it_on_the_same_k_points": {"sizes_of_spin_moments_μB": {"Pa": 0.73}}, "list_of_orders": [{"order": "the ground state's order (spins opposed in all of the Pa–Pa pairs at 4.49 Å)", "energy_meV_per_magnetic_atom": -3.8}, {"order": "spins opposed in 2/3 of the Pa–Pa pairs at 4.49 Å", "energy_meV_per_magnetic_atom": -1.7}, {"order": "spins opposed in 1/3 of the Pa–Pa pairs at 4.49 Å", "energy_meV_per_magnetic_atom": -0.9}, {"order": "parallel spins", "energy_meV_per_magnetic_atom": 0}]}, "ground_state": {"method": "r²SCAN", "program": "dft", "energy_above_hull_meV_per_atom": 57}, "notes_on_the_results": {"notes": ["By their coarse meshes of k-points, the list's energies can be several meV off.", "The crystal lies 57 meV per atom above another structure of this formula, one built by analogy with a form of BaUO₃, in space group Pnma.", "Spins are opposed in all of the Pa–Pa pairs at 4.49 Å and in none at 6.35 Å. The spins form alternating (111) layers, 2.6 Å apart. The pairs that O bridges at over 140° are Pa–O–Pa at 4.49 Å (180°), all opposed.", "This is the lowest state found from five collinear starts. The list's distances and energies, per Pa, are from rougher runs with fewer k-points, on the structure relaxed from parallel spins. With the full k-points, and relaxed only where that promised a gain, this state lies 3.7 meV per Pa below parallel spins. Relaxing this order promised next to no gain, so its structure is the one to which the parallel start relaxed. The list leaves out the state without moments, which lies at +427."]}}